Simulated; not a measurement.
{"formula": "Ca4MgSi2N6", "space_group": "Fddd", "property": "point defect", "of": {"defect": "C on N's site", "site": ["N", "16f", 0.125, 0.4852, 0.125]}, "method": {"name": "HSE06 supercell at one k-point, with the atoms held where r²SCAN left them after a search in PBEsol, and corrected for its size", "program": "VASP 6.6.1, with our DFT code for the band gap and the permittivities, and pydefect 0.10.1 for the correction"}, "notes": ["Charges from +1 to −1 were calculated, in a supercell of 78 atoms whose images lie 9.6 Å apart. There, at one mean-value k-point, away from Γ, VASP relaxed nine defect structures with PBEsol, and then, with r²SCAN, the best at each charge that the defect held. A relaxation stops, often at its first step in the second functional, once it is predicted to gain under 4 meV more in the first or 8 meV in the second, and that gain is counted. One that runs out of steps may have up to 50 meV left. The size correction (after Kumagai and Oba) uses a static permittivity of 13 to 35 by axis. Of two sites it is on the one that is lowest at a charge of −1, by 0.92 eV in PBEsol. Its other charges were started only there, and on another site its levels may differ.", "Only the nearest neighbours are listed, so longer bonds may be left out.", "The remaining notes are on the crystal's structure and ground state.", "The gap in r²SCAN is typically 20 to 30% too narrow, by our tests."], "caution": "Some of these results are doubtful; see the notes after them.", "values": {"host_band_gap_eV": 3.65, "stable_charges": [1, 0, -1], "transition_levels": [{"charges": "+1/0", "above_valence_band_eV": 0.02, "below_conduction_band_eV": 3.63}, {"charges": "0/-1", "above_valence_band_eV": 1.19, "below_conduction_band_eV": 2.45}]}, "structure": {"origin_choice": 2, "cell": {"a": 7.559, "b": 9.624, "c": 19.273}, "sites": [["Ca", "16g", 0.125, 0.125, 0.2876], ["Ca", "16g", 0.125, 0.125, 0.4729], ["Mg", "8a", 0.125, 0.125, 0.125], ["Si", "16e", 0.4682, 0.125, 0.125], ["N", "16f", 0.125, 0.4852, 0.125], ["N", "32h", 0.0884, 0.371, 0.4481]], "relaxed_in": "r²SCAN", "starting_structure": "a guess, made by putting other elements into another crystal's structure, and relaxing or resizing it with learned potentials"}, "ground_state": {"method": "r²SCAN", "program": "our DFT code", "energy_above_hull_meV_per_atom": 0, "magnetic_order": "none"}, "notes_on_the_results": {"notes": ["VASP then ran HSE06 on three of the defect's structures and on the perfect cell, with the atoms held. Those are the states that were stable in r²SCAN or might become so, and the hybrid hasn't tested any other charge. The valence-band top is the perfect cell's highest level, moved by r²SCAN's step from its k-point to the true top, and the gap of 3.6 eV is HSE06's by our DFT code.", "As the Fermi level rises through the gap, the defect's charge goes from +1 to 0, then −1. (+1/0) lies 0.02 eV above the valence-band top and 3.63 eV below the conduction-band bottom. (0/−1) lies 1.19 eV above the valence-band top and 2.45 eV below the conduction-band bottom.", "Counting from the valence-band top, the study from r²SCAN's energies, in the same gap, has (+1/0) at 0.35 eV; (0/−1) at 1.30 eV. Not all of that study's levels are settled.", "At a charge of −1, it has 2 Si at 1.88 Å and 4 Ca at 2.68 to 2.74 Å, where N had 2 Si at 1.79 Å and 4 Ca at 2.74 to 2.87 Å. At a charge of 0, with one unpaired electron and 58% of the atoms' spin on one C, it has 2 Si at 1.92 Å and 2 Ca at 2.74 Å, where N had 2 Si at 1.79 Å and 2 Ca at 2.74 Å. At a charge of +1, it has 2 Si at 1.91 Å and 2 Ca at 2.75 Å, where N had 2 Si at 1.79 Å and 2 Ca at 2.74 Å.", "The level (+1/0) lies so near the valence-band top that the charge +1 may not be stable. HSE06 often makes so wide a gap too narrow, by a few tenths of an eV or, in the widest, by over 2 eV, so levels may lie further from one edge or both than is given, and one just inside the true gap may be missed."], "on_the_method": {"known_error": "Only two deep acceptors' levels were checked, which were 0.06 and 0.13 eV deeper than measured."}}, "run_times": {"this_property": ["Our DFT code, r²SCAN single point (26 atoms, 32 k-points): 11 s on 4 vCPUs (AMD EPYC).", "Our DFT code, HSE06 single point with band energies (26 atoms, 3×3×3 k-mesh, bands at 4 k-points): 97 s on 16 vCPUs (AMD EPYC).", "Our DFT code, r²SCAN single point with band energies (26 atoms, 63 k-points, bands at 4 k-points): 18 s on 4 vCPUs (AMD EPYC).", "Our DFT code, r²SCAN DFPT Γ-point phonons, permittivity and Born charges with their ground state (26 atoms, 32 k-points, further k-points of its own for the field's response): 43 s on 16 vCPUs (AMD EPYC).", "pydefect, finite-size charge corrections, 11 runs: 2 to 3 s each on 4 vCPUs (AMD EPYC), summing to 30 s.", "Its runs, timed or not, include those on the perfect crystal, and the semilocal search for the defect's structures."]}}